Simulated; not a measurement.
{"formula": "NaTl2InI6", "space_group": "R3", "property": "relaxed structure and formation energy", "method": {"name": "r²SCAN+rVV10", "program": "our DFT code"}, "notes": ["A learned potential took the relaxation's first steps, and DFT finished it. No distortion of lower symmetry was looked for, except any that an order of spins or orbitals brings, so the crystal may be unstable against one.", "The values with spin–orbit coupling rest on a further run, with no atom moved. All the others leave it out. In our tests on six compounds, our DFT code and VASP differed by 0.01 eV per atom on average in the coupling's effect on the formation energy.", "The hull is built from a list of measured and predicted phases of these elements, in the same method. Most of those were relaxed by a learned potential and then loosely by DFT, which in a few left the potential's cell as it was.", "Without spin–orbit coupling, which lowers free atoms of Tl, Pb, Bi and Po, the cohesive energy is too high.", "A label such as Tl1 counts that element's sites, in the structure's order.", "The formation energy is relative to bcc Na, hcp Tl, fcc In and solid I₂.", "Our list of phases has no other structure of this formula, so none was compared.", "Without spin–orbit coupling, the gap in r²SCAN+rVV10 of a halide of Tl or Pb is typically about 10% too narrow.", "With spin–orbit coupling a gap in r²SCAN+rVV10 is usually too narrow, so it needn't be nearer the real one than the gap without."], "values": {"formation_energy_eV_per_atom": -0.787, "energy_above_hull_meV_per_atom": 52, "cohesive_energy_eV_per_atom": 2.51, "band_gap_eV": 1.75, "gap_is_direct": false, "least_direct_gap_eV": 1.85, "density_g_per_cm3": 5.46, "volume_Å3_per_atom": 39.81, "magnetic_order": "none", "formation_energy_with_spin_orbit_eV_per_atom": -0.745, "band_gap_with_spin_orbit_eV": 1.53, "least_direct_gap_with_spin_orbit_eV": 1.62, "dimensions_of_bonding": 3, "is_polar": true, "nearest_neighbours_Å": {"In–I": 2.92, "Na–I": 3.09, "Tl–I": 3.48}, "neighbours": {"Na": "6 I (3 at 3.09 and 3 at 3.18 Å) [NaI₆ octahedron, angles 83 to 100°]", "Tl1": "6 I (3 at 3.48 and 3 at 3.62 Å)", "Tl2": "6 I (3 at 3.48 and 3 at 3.56 Å)", "In": "6 I (3 at 2.92 and 3 at 2.93 Å) [InI₆ octahedron]", "I1": "1 In at 2.93 Å, 1 Na at 3.09 Å and 2 Tl at 3.48 and 3.56 Å", "I2": "1 In at 2.92 Å, 1 Na at 3.18 Å and 2 Tl at 3.48 and 3.62 Å"}, "lowest_mixture_of_other_formulas": [{"formula": "TlInI4", "space_group": "P2_1/c", "share_of_atoms": 0.6, "formation_energy_eV_per_atom": -0.666, "structure_is_by_analogy": true}, {"formula": "NaI", "space_group": "Fm-3m", "share_of_atoms": 0.2, "formation_energy_eV_per_atom": -1.472, "structure_is_from": "the Materials Project"}, {"formula": "TlI", "space_group": "Cmcm", "share_of_atoms": 0.2, "formation_energy_eV_per_atom": -0.724, "structure_is_from": "the Materials Project"}], "energy_above_that_mixture_meV_per_atom": 52}, "structure": {"cell": {"a": 8.369, "c": 19.689}, "sites": [["Na", "3a", 0, 0, 0], ["Tl", "3a", 0, 0, 0.2171], ["Tl", "3a", 0, 0, 0.7296], ["In", "3a", 0, 0, 0.5064], ["I", "9b", 0.0274, 0.6118, 0.2609], ["I", "9b", 0.0849, 0.348, 0.091]], "relaxed_in": "r²SCAN+rVV10", "before_relaxation": {"source": "a calculated one from the Alexandria database", "space_group": "R3", "cell": {"a": 8.48, "c": 20.772}, "sites": [["Na", "3a", 0, 0, 0], ["Tl", "3a", 0, 0, 0.2103], ["Tl", "3a", 0, 0, 0.7204], ["In", "3a", 0, 0, 0.5086], ["I", "9b", 0.0303, 0.6165, 0.2614], ["I", "9b", 0.0831, 0.3488, 0.0959]]}}, "notes_on_the_results": {"notes": ["Through its 6 I, Na shares a face with 1 Tl, edges with 3 Tl, and corners with 3 Tl and 6 In. Through its 6 I, Tl1 shares a face with 1 Na, edges with 3 In, and corners with 3 Na and 6 Tl (Tl–I–Tl 107 to 116°). Through its 6 I, Tl2 shares a face with 1 In, edges with 3 Na, and corners with 6 Tl (Tl–I–Tl 107 to 116°) and 3 In. Through its 6 I, In shares a face with 1 Tl, edges with 3 Tl, and corners with 6 Na and 3 Tl.", "No moments survive from a start with parallel spins.", "The band gap is indirect, from a point near k = (0.08, 0.21, 0.41) to Γ. At their nearest, the two edges' k-points lie 0.26 Å⁻¹ apart. The least direct gap lies at a point near k = (0.2, 0, 0). Here k is in the reciprocal axes of the conventional cell."], "on_the_method": {"known_error": "On compounds with a large volume per atom in our tests, it missed measured formation enthalpies by 0.06 eV per atom and volumes by 1.7% on average. Its competing phases and elements may have used any of our builds. Put on one zero, their energies agreed within 0.13 meV per atom in nine of ten, but about one magnetic run in fifty ended in another state."}}, "run_times": {"relaxation_and_ground_state": ["The learned potential PET-MAD, first guess at the structure, which DFT may not use (10 atoms): 15 s on 4 vCPUs (AMD EPYC).", "Our DFT code, r²SCAN+rVV10 single point, 2 runs (10 atoms): 8 s (16 k-points) and 32 s (3×3×3 k-mesh, spin-polarised) on 4 vCPUs (Intel Xeon).", "Our DFT code, r²SCAN+rVV10 relaxation, 2 runs (10 atoms): 10 s (98 k-points, 2 steps) and 17 s (3×3×3 k-mesh, 8 steps) on 16 vCPUs (Intel Xeon).", "Our DFT code, r²SCAN+rVV10 single point with band energies, 2 runs (10 atoms, 3×3×3 k-mesh): 10 s (bands at 33 k-points) and 13 s (bands at 44 k-points) on 16 vCPUs (Intel Xeon).", "Our DFT code, r²SCAN+rVV10 single point with band energies (10 atoms, 3×3×3 k-mesh, bands at 30 k-points): 25 s on 4 vCPUs (Intel Xeon).", "Our DFT code, r²SCAN+rVV10+SOC single point with band energies, 2 runs (10 atoms, 16 k-points): 9 s (with a search for the band edges over many further k-points) and 23 s (bands at 11 k-points) on 16 vCPUs (Intel Xeon).", "Together these used 27 vCPU-minutes."]}}